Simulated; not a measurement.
{"formula": "La6AuZn2", "space_group": "Fmmm", "property": "Bader charges", "method": {"name": "r²SCAN, with Bader's analysis of the density", "program": "our DFT code", "known_error": "In our tests on over 100 crystals, our DFT code's and VASP's mean charges of an element differed by 0.01 e in the median, and by about 0.3 e at most, in perchlorates, where our DFT code's match a calculation with all the electrons."}, "notes": ["A Bader charge is not an oxidation state: in a salt it's usually smaller, and in an alloy it also counts how the atoms share the space.", "Our own script averages the atoms' charges, and gives any maximum of the density on a bond between two like atoms of a non-metal or metalloid to those atoms.", "Electrons between the atoms, as in an electride, count as an atom's unless the density has a maximum there.", "The values leave out spin–orbit coupling.", "The remaining notes are on the crystal's structure and ground state.", "r²SCAN can give a metal moments that are too large, or that the real one lacks, and can choose the wrong order."], "caution": "The crystal's structure or ground state is in some doubt; see the notes after the results.", "values": {"mean_charges_e": {"La": 0.73, "Au": -1.83, "Zn": -1.27}, "mean_basin_volumes_Å3": {"La": 30.8, "Au": 34.2, "Zn": 29.1}}, "structure": {"cell": {"a": 5.408, "b": 12.645, "c": 16.215}, "sites": [["La", "8h", 0, 0.3609, 0], ["La", "16m", 0, 0.1422, 0.1653], ["Au", "4a", 0, 0, 0], ["Zn", "8i", 0, 0, 0.328]], "relaxed_in": "r²SCAN", "starting_structure": "a calculated one from the Alexandria database"}, "ground_state": {"method": "r²SCAN", "program": "our DFT code", "energy_above_hull_meV_per_atom": 28, "magnetic_order": "ferromagnetic", "kind_of_order_is_decided_in_this_method": false}, "notes_on_the_results": {"notes": ["The remaining notes are on the crystal's structure and ground state.", "The magnetic order is undecided, since the lowest states are too close to rank with confidence."]}, "run_times": {"this_property": ["Our DFT code, r²SCAN single point with Bader charges (9 atoms, 324 k-points, spin-polarised): 56 s on 16 vCPUs (AMD EPYC)."]}}